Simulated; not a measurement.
{"formula": "Bi2CdRhO6", "space_group": "R3", "property": "plasma frequency and Fermi velocity", "method": {"name": "r²SCAN", "program": "The DFT code and BoltzTraP2 26.3.1", "known_error": "In our tests on 28 metals, its plasma frequencies missed the measured ones by 13% in the median and were mostly too high, most of all in the magnets Fe and FeSn, at 1.7 and 2.6 times the measured."}, "notes": ["BoltzTraP2 interpolated the bands from 690 irreducible k-points. The sums over the Fermi surface are at 300 K, without spin–orbit coupling. The plasma frequency is Drude's, unscreened. All electrons are taken to have one mean free path λ, which isn't calculated. Correlations that make electrons heavier are left out.", "These are the figures of the magnetic order that is given, and can change much with that order.", "The remaining notes are on the crystal's structure and ground state.", "Without a U, r²SCAN can turn an insulating oxide or halide with moments into a metal.", "The magnetic orders were compared without spin–orbit coupling, which is strong on Rh, and can change which is lowest.", "r²SCAN can give a metal moments that are too large, or that the real one lacks, and can choose the wrong order."], "caution": "Some of these results are doubtful; see the notes after them.", "values": {"plasma_frequency_eV": 0.72, "rms_fermi_velocity_1e5_m_per_s": 1.54, "resistivity_times_mean_free_path_1e-16_ohm_m2": 155, "lowest_plasma_frequency_eV": 0.5, "highest_plasma_frequency_eV": 0.81, "resistivity_times_mean_free_path_along_best_axis_1e-16_ohm_m2": 127, "resistivity_times_mean_free_path_along_worst_axis_1e-16_ohm_m2": 280, "spin_polarisation_of_current_percent": -91}, "structure": {"cell": {"a": 5.763, "c": 14.294}, "sites": [["Bi", "3a", 0, 0, 0], ["Bi", "3a", 0, 0, 0.4903], ["Cd", "3a", 0, 0, 0.2235], ["Rh", "3a", 0, 0, 0.7043], ["O", "9b", 0.069, 0.3384, 0.774], ["O", "9b", 0.085, 0.6976, 0.2815]], "relaxed_in": "r²SCAN", "starting_structure": "a calculated one from the Alexandria database"}, "ground_state": {"method": "r²SCAN", "program": "dft", "energy_above_hull_meV_per_atom": 67, "magnetic_order": "ferromagnetic"}, "notes_on_the_results": {"notes": ["The plasma frequency is 0.81 eV in the ab plane and 0.50 along c, with a root mean square of 0.72.", "The resistivity times λ is 127 × 10⁻¹⁶ Ω m² in the ab plane and 280 along c, with a harmonic mean of 155.", "The mean plasma frequency is 0.15 eV for the majority spin and 0.71 eV for the minority spin, which add in squares. In these sums the two spins have 0.02 and 0.10 states per eV and atom, with root-mean-square velocities of 0.78 and 1.65 × 10⁵ m/s. With one relaxation time, the current's spin polarisation is 91%, in favour of the minority spin.", "In this method it has few carriers, whose number rests on a slight overlap of the bands, so these figures are only rough.", "The remaining notes are on the crystal's structure and ground state.", "The Rh ions lie on a symmetry axis and, by a rough count from the net moment, may have their d level partly filled, and no run started from a Jahn–Teller distortion that alternates from ion to ion. So r²SCAN could have missed a gap that needs such a distortion, or an order of the orbitals or charges.", "Spin–orbit coupling takes the ground state's density of states at the Fermi level from 0.17 to 0.22 per eV per atom."]}, "run_times": {"this_property": ["r²SCAN single point with band energies, 5 runs (10 atoms, 1,024 k-points, spin-polarised): from 51 s to 99 s (both of those: bands at 320 k-points) on 16 vCPUs (Intel Xeon), summing to 5.5 min.", "BoltzTraP2, band interpolation and Boltzmann transport, 3 runs (10 atoms, 5 bands): from 3 s (90 irreducible k-points) to 5 s (690 irreducible k-points) on 4 vCPUs (AMD EPYC), summing to 12 s.", "Together these used 89 vCPU-minutes."]}}